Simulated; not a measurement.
{"formula": "YbCu2Ge2", "space_group": "I4/mmm", "property": "optical response and colour of a metal", "method": {"name": "r²SCAN", "program": "dft", "known_error": "In our tests on 21 metals, its reflectance near 633 nm missed the measured one by 4 percentage points in the median, but by 19 to 28 in copper, TiN and AuAl₂, and in an earlier test by 38 in VN."}, "notes": ["The spectrum is that of independent particles, without local fields or spin–orbit coupling. The free electrons' damping isn't calculated, but taken as 0.1 eV. The transitions between bands are smeared by 0.1 eV, and their lifetimes, which would smooth peaks and dips, are left out.", "A reflectance is a flat surface's at normal incidence, and the colour is that of its mirror reflection in daylight. They and ε are means over polarisations. The film is free-standing and has that mean ε, and the sunlight is AM1.5G. The sphere is far smaller than the wavelength, and a value for a range is a mean over photon energy.", "r²SCAN puts the filled d bands of Cu too high, so any transitions from them begin too low, in a true metal by some tenths of an eV. Correlation, which makes the electrons of a narrow f band heavier, is left out, so the real plasma energies are probably lower. r²SCAN misplaces the f levels of Yb, so the transitions from or to them are unreliable.", "The lowest plasmon is taken as the first energy at which ε₁ rises through zero with an ε₂ under 2, or under 5 if that zero is sharp. The strongest peak of energy loss can lie far higher. Over 8 eV ε₁ often grazes zero, so the plasmon can be many eV wide, and another zero could have counted. Its energy hasn't been tested against measurement.", "The remaining notes are on the crystal's structure and ground state.", "r²SCAN binds trivalent Yb too weakly, by about 0.6 eV for each Yb atom beyond its usual error, and divalent YbCl₂ by 0.4, in our tests against measurement. It also puts Yb's filled 4f levels too high, which narrows the gap of a compound of divalent Yb or closes it."], "caution": "The crystal's structure or ground state is in some doubt; see the notes after the results.", "values": {"unscreened_plasma_energy_of_free_electrons_eV": 4.71, "least_unscreened_plasma_energy_over_polarisations_eV": 4.38, "polarisation_of_plasmon_and_onset": "along c", "lowest_plasmon_eV": 15.78, "interband_onset_eV": null, "reflectance_percent": {"450 nm": 40, "550 nm": 45, "633 nm": 44, "650 nm": 44}, "permittivity_at_633_nm": {"ε1": 0.43, "ε2": 12}, "interband_ε2": {"0.5 eV": 68, "0.75 eV": 63, "1 eV": 24, "1.25 eV": 14, "1.5 eV": 10, "2 eV": 12, "3 eV": 11, "5 eV": 8.7}, "colour_CIELAB": {"L*": 72, "a*": -1, "b*": 4, "C*": 4}, "sunlight_absorbed_by_an_opaque_piece_percent": 43, "daylight_through_a_10_nm_film_percent": 35, "width_of_hyperbolic_range_eV": 0.0, "absorption_of_a_small_sphere_in_water_um2_per_um3": {"400 to 700 nm": 18, "700 to 1350 nm": 8.8}, "mean_interband_ε2_from_800_to_2500_nm": 36}, "structure": {"cell": {"a": 4.049, "c": 10.211}, "sites": [["Yb", "2a", 0, 0, 0], ["Cu", "4d", 0, 0.5, 0.25], ["Ge", "4e", 0, 0, 0.3801]], "relaxed_in": "r²SCAN", "starting_structure": "a calculated one from the Materials Project"}, "ground_state": {"method": "r²SCAN", "program": "dft", "energy_above_hull_meV_per_atom": 0, "magnetic_order": "none"}, "notes_on_the_results": {"notes": ["The free electrons' plasma energy is 4.71 eV (4.4 across c and 5.3 along c). The plasmon is given for light polarised along c, where the crystal conducts best. That polarisation's ε₁ first rises through zero at 3.73 eV, but with an ε₂ of 9.2 that is too damped to count as a plasmon. The lowest zero that is sharp, or has little loss, is the plasmon at 15.78 eV.", "Up to 8 eV, the mean ε₂ of the transitions between bands has local peaks of 90 at 0.6 eV, 13 at 2.2 eV and 13 at 4.4 eV. For light polarised along c, the ε₂ of the transitions between bands is already over 1 at 0.3 eV, the lowest energy that is looked at, so no onset is given. A clear window, in which it stays under 1 just above the plasmon, is looked for only where the plasmon lies under 5 eV.", "At 633 nm, by axis, ε is 2.2 + 9.9i across c and −3.2 + 18i along c. Depending on the polarisation, it reflects 38% across c and 55% along c, a contrast of 17 points.", "The absorption of a small sphere of it in water has no strong, clear peak between 0.5 and 5 eV, but rises to 60 μm² per μm³ by 5 eV. The sphere's plasmon needs ε₁ near −3.5 and a small ε₂.", "From 1.78 eV to 3.72 eV, ε₁ is negative for one polarisation and positive for another, and that is the widest of several such stretches. But to count as hyperbolic it has to be larger in size than ε₂ in both, and no such range is 0.05 eV wide. Within that stretch it comes nearest at 2.64 eV, where ε is 3.8 + 9.0i across c and −4.0 + 13i along c.", "The remaining notes are on the crystal's structure and ground state.", "Spin–orbit coupling takes the ground state's density of states at the Fermi level from 0.48 to 0.87 per eV per atom. So large a change may come from a sharp peak, and is then unreliable."]}, "run_times": {"this_property": ["r²SCAN single point with independent-particle optics (5 atoms, 864 k-points, 31 empty bands): 5.2 min on 4 vCPUs (AMD EPYC)."]}}